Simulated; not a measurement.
{"fragment": "Al(N(CH3)2)", "formula": "AlC2H6N", "face": "Ni₂Al₃(10-11)", "about": "Part of a network of reactions for the thermal atomic layer deposition of Ni2Al3 on itself. The slab was cut from the crystal at rev-vdW-DF2's lattice (a = 4.023, c = 4.895 Å), and is 8.5 Å thick, with its lowest 56% of atoms held and Al outermost. In rev-vdW-DF2 it had the lowest surface energy of 27 endings of 9 low-index faces that aren't polar, each in its smallest cell, at chemical potentials midway between those of the film's equilibria with its two neighbouring solids. In rev-vdW-DF2's tests of this slab with Cl, CO and an adatom, a finer k-mesh than the energies' moved an energy of adsorption by up to 0.01 eV (0.9%), a wider cell (where the site was the same) by 0.01 eV (0.9%), and more held layers by 0.04 eV (2.9%), where the percentages are of those energies' mean size.", "method": "Plane-wave PAW DFT. rev-vdW-DF2 made the structures and vibrations, from starts that learned potentials proposed, and r²SCAN+rVV10, optB88-vdW and RPBE are single points on those structures. optB88-vdW is close kin to rev-vdW-DF2, so their agreement shows little, and RPBE has no dispersion, so it binds large fragments too weakly. A star marks what is adsorbed. Each fragment is alone in its cell on a clean face, where a film that grows is crowded and rough. Energies are electronic, with no zero-point energy unless they say so. The slab is Al60Ni30, with its lowest 50 atoms held, in a cell of 1.21 nm² by 27.5 Å, with a dipole correction. Its k-mesh is 2×2 shifted for structures and 3×3 for energies, which are extrapolated from a Gaussian smearing of 0.2 eV. Each energy had a search for lower electronic states. rev-vdW-DF2's also tested for a magnet, and the other methods have spin only where it found one. Free molecules and solids were relaxed in rev-vdW-DF2 too, in cells and meshes of their own, and each method has one cutoff for them and the slab. Atoms count as bonded within 1.22 times the sum of their covalent radii plus 0.1 Å, and hollows of different stacking aren't told apart. Wavenumbers are with the slab held still, so by the reduced mass the stretch of a bond to one of its atoms is too low, by up to about half where that atom is much the lighter.", "search": "The learned potential PET-MAD relaxed 112 starts, which were made by docking it at random sites. It then tried 64 changes to the lowest. Another learned potential relaxed 144 more starts. DFT relaxed 5 of the proposed structures.", "known_errors": ["Against 9 binding energies of H, O and small molecules on Ru, Rh and Ir, derived from measurements, the mean absolute error was 0.33 eV (29% of the mean size) in rev-vdW-DF2, 0.49 (43%) in r²SCAN+rVV10, 0.33 (29%) in optB88-vdW and 0.29 (25%) in RPBE. In rev-vdW-DF2, all of them were too strong. RPBE's error is mostly that of NH₃ and two alkanes, which it binds too weakly or not at all. In rev-vdW-DF2, 7 differences between them of over 0.2 eV (0.61 on average) were 25% off, and 100% had the right sign. So rev-vdW-DF2 missed our pass mark (0.2 eV and 25%, with differences under 50% off and 85% right in sign). Trends between faces are barely tested. No measured case had a halogen, a precursor or a large ligand, or was on Mo or a compound.", "In all 26 whole reactions that were checked against tabulated enthalpies (of metal halides, carbonyls and RuO₄), all four methods put the way from the gaseous precursor to the film too far uphill, by a mean 1.6 to 1.9 eV a molecule (47% to 57% of the mean size). Their spread doesn't show this error, and how it's shared among the steps is unknown.", "A random 75 early fragments were searched again, about three times as hard and from another seed. In rev-vdW-DF2 that found a state over 0.1 eV lower (3% of a mean formation energy) in 6 of them, by at most 0.8 eV. The larger ones among them had had about 50 to 65 starts on PET-MAD, where later ones have 112."], "formation_energy_eV": {"reaction": "Al(solid) + 2 CH4(g) + NH3(g) → Al(N(CH3)2)* + 2.5 H2(g)", "rev-vdW-DF2": 0.77, "r²SCAN+rVV10": 0.98, "optB88-vdW": 0.6, "RPBE": 1.85, "range": "1.25 eV, 119% of their mean size (0.38 eV without RPBE)", "signs": "agree"}, "in_rev-vdW-DF2": {"bonded": "Al to 4 Al; N to 1 Al", "bonds_to_the_slab_Å": {"Al1–Al(s)": [2.57, 2.69, 2.69, 2.72], "N6–Al(s)": [2.02]}, "own_bonds_Å": {"Al1–N6": 2.01, "C2–N6": 1.48, "N6–C7": 1.48}, "bader_charge_e": -0.54, "bader_charges_e": {"Al1": 0.39, "C2": 0.29, "N6": -1.51, "C7": 0.29}, "work_function_eV": {"clean": 3.87, "with_it": 3.59}, "largest_move_of_a_slab_atom_Å": 0.35, "poses_and_their_eV_above_it_on_the_structures_mesh": [["Al to 4 Al; N to 1 Al", 0.0], ["Al to 4 Al; N to 1 Al", 0.09], ["Al to 4 Al", 0.38]], "structure_Å": "Al1 0.00 0.00 1.91; C2 0.25 2.75 2.92; H3 0.08 2.47 3.97; H4 -0.72 2.89 2.43; H5 0.80 3.71 2.91; N6 1.02 1.70 2.22; C7 2.31 1.52 2.92; H8 2.89 2.46 2.91; H9 2.14 1.23 3.97; H10 2.90 0.73 2.43; Al(s) 1.70 -0.87 0.01; Al(s) -1.57 1.08 0.01; Al(s) 1.09 1.82 0.20; Al(s) -0.92 -1.55 0.07"}, "run_times": ["a search for a fragment's poses with the learned potential PET-MAD (100 atoms): 743 s on 16 vCPUs (Intel Xeon).", "relaxations with a learned potential, and not DFT (100 atoms): 13 s on one shared H100.", "rev-vdW-DF2 relaxation of a slab, 6 runs (90 to 100 atoms): 31 to 175 s each on 16 vCPUs (AMD EPYC, Intel Xeon).", "rev-vdW-DF2 single point on a slab, with a search for lower electronic states, 3 runs (90 to 100 atoms): 22 to 587 s each on 16 vCPUs (AMD EPYC, Intel Xeon).", "r²SCAN+rVV10 single point on a slab, with a search for lower electronic states, 2 runs (90 to 100 atoms): 181 to 209 s each on 16 vCPUs (AMD EPYC, Intel Xeon).", "optB88-vdW single point on a slab, with a search for lower electronic states, 2 runs (90 to 100 atoms): 50 to 123 s each on 16 vCPUs (AMD EPYC, Intel Xeon).", "RPBE single point on a slab, with a search for lower electronic states, 2 runs (90 to 100 atoms): 31 to 205 s each on 16 vCPUs (AMD EPYC, Intel Xeon).", "rev-vdW-DF2 force constants of an adsorbate by finite differences in the DFT code, 2 runs (100 atoms): 427 to 592 s each on 16 vCPUs (AMD EPYC)."]}